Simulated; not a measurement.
{"formula": "YCo6Sn6", "space_group": "P6/mmm", "property": "electric field gradients and quadrupole couplings", "method": {"name": "r²SCAN", "program": "dft", "known_error": "In our tests on 74 crystals, none a known magnet or with a U, 83 quadrupole couplings lay typically 10% from the measured ones, but small ones can be far off, and in four salts with nearly degenerate d orbitals Fe's Mössbauer splittings were mostly 1.6 to 3 times too large."}, "notes": ["The gradients are for atoms at rest. Vzz is the tensor's principal value of largest size. A coupling is the size of eQVzz/h, for the isotope's tabulated quadrupole moment Q (Stone, IAEA, INDC(NDS)-0833, 2021). A site's number counts its element's sites in the structure's order.", "Spin–orbit coupling is left out, which can move the gradients at and beside Sn. In our tests it moved some heavy elements' by next to nothing, and Bi's in Bi₂Se₃ by over half.", "The gradients are those of the magnetic state, whose order, uneven filling of the orbitals or slight distortion can give a site a gradient or an asymmetry that the structure's symmetry forbids. Where it makes a site's atoms differ, the largest is given. An NQR line leaves out the hyperfine field of that order, which would split it.", "The remaining notes are on the crystal's structure and ground state.", "r²SCAN puts the magnetic metals Cr, Fe and Co too low in energy beside many of their compounds, so one that has been made can seem unstable, most of all where that element is among its competing phases. r²SCAN puts grey tin, the reference for Sn, about 0.1 eV per atom too far below white tin, the metal (against the real difference in Mehl et al., arXiv:2010.07168). So a metal's formation energy can be about 0.1 eV too high for each Sn atom, as our fit to measured intermetallics also finds, with a wide scatter. That changes its energy above the hull only where elemental Sn is a competing phase.", "r²SCAN can give a metal moments that are too large, or that the real one lacks, and can choose the wrong order."], "caution": "Some of these results are doubtful; see the notes after them.", "values": {"sites": {"Y": {"Vzz_1e21_V_per_m2": -2.46, "asymmetry": 0.0}, "Co": {"Vzz_1e21_V_per_m2": 5.43, "asymmetry": 0.88, "Vzz_axis": "at right angles to c", "isotope": "59Co", "quadrupole_coupling_size_MHz": 55.2, "highest_NQR_line_MHz": 10.8}, "Sn1": {"Vzz_1e21_V_per_m2": -12.9, "asymmetry": 0.0}, "Sn2": {"Vzz_1e21_V_per_m2": -18.1, "asymmetry": 0.0}, "Sn3": {"Vzz_1e21_V_per_m2": -8.2, "asymmetry": 0.0}}}, "structure": {"cell": {"a": 5.396, "c": 8.644}, "sites": [["Y", "1a", 0, 0, 0], ["Co", "6i", 0.5, 0, 0.2474], ["Sn", "2c", "1/3", "2/3", 0], ["Sn", "2d", "1/3", "2/3", 0.5], ["Sn", "2e", 0, 0, 0.337]], "relaxed_in": "r²SCAN", "starting_structure": "a guess, made by putting other elements into another crystal's structure, and relaxing or resizing it with learned potentials"}, "ground_state": {"method": "r²SCAN", "program": "dft", "energy_above_hull_meV_per_atom": 113, "magnetic_order": "antiferromagnetic"}, "notes_on_the_results": {"notes": ["By Löwdin's projections, Co's d orbitals hold 7.91 electrons, and dxy + dx²−y² − (dxz + dyz)/2 − dz² is +0.19, with z along the axis of Vzz. These counts move charge from anions to cations, so they compare only between sites with like neighbours, and to about 0.03 electron. A positive imbalance makes Vzz more positive, but uneven p orbitals, which aren't counted, often outweigh it.", "At Y, Sn1, Sn2 and Sn3, a coarser mesh of k-points may change the gradient by up to a quarter, or by 0.04 × 10²¹ V/m² where it is small.", "Where the asymmetry is near 1, Vzz's sign and axis say little."]}, "run_times": {"this_property": ["r²SCAN single point with electric field gradients, 2 runs (13 atoms, spin-polarised): 81 s (486 k-points) and 3.0 min (1,152 k-points) on 16 vCPUs (Intel Xeon).", "r²SCAN single point (13 atoms, 486 k-points, spin-polarised): 82 s on 16 vCPUs (Intel Xeon).", "Together these used 91 vCPU-minutes."]}}